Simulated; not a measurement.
{"formula": "Pr3Si6N11", "space_group": "P4bm", "property": "Pockels effect", "method": {"name": "r²SCAN perturbation theory for χ⁽²⁾, the Raman tensors, the Born charges and the vibrations at Γ, in a clamped cell at 0 K and at low optical frequency", "program": "Our DFT code, with our own scripts for combining those by Veithen, Gonze and Ghosez's formula", "known_error": "In our tests on ten bulk crystals with gaps over 1.5 eV in r²SCAN, a main entry was typically 16% from the measured one and 0.6 to 1.3 times it, but three or four times off against films of AlN and GaN, and other entries were rougher."}, "notes": ["r is in Voigt's notation, with x, y and z along a, b and c. Symmetry gives the entries that aren't listed, and all change sign in the inverted crystal.", "Each largest value is over all polarisations of the light and directions of the field. The field's sense, which isn't given, is the one that makes r positive, and its parts' signs follow that.", "A field E changes the refractive index n by −n³rE/2.", "The tests that give the known error had no compound of Pr.", "The remaining notes are on the crystal's structure and ground state.", "Pr is calculated as trivalent, with its 4f electrons held in the core, so their moment and levels are left out. Its PAW file is pslibrary's, regenerated with an added f projector that was set by agreement with VASP.", "The gap in r²SCAN is usually too narrow, but the 4f levels that are left out, above all Pr's and Tb's, can really lie inside a wide gap, and make the real one narrower still."], "values": {"largest_r_pm_per_V": 1.97, "largest_n3r_pm_per_V": 23.5, "largest_n3r_over_the_permittivity_along_the_field_pm_per_V": 2.04, "of_the_largest_r": {"light_polarised": "at θ = 90° from z, at any φ", "field": "along c", "electrons_part_pm_per_V": 0.59, "ions_part_pm_per_V": 1.38, "clamped_permittivity_along_the_field": 11.5, "vibrations_that_give_most": [{"frequency_cm-1": 183, "part_pm_per_V": 0.8, "kinetic_energy": "46% on Pr, 29% on Si and 25% on N"}]}, "r_pm_per_V": {"r13": -1.97, "r33": -0.97, "r51": -0.68}, "electrons_parts_pm_per_V": {"r13": -0.59, "r33": 0.65, "r51": -0.63}, "ions_parts_pm_per_V": {"r13": -1.38, "r33": -1.62, "r51": -0.06}, "refractive_indices_for_light_polarised": {"across c": 2.285, "along c": 2.21}}, "structure": {"cell": {"a": 10.131, "c": 4.861}, "sites": [["Pr", "2a", 0, 0, 0], ["Pr", "4c", 0.1817, 0.6817, 0.0173], ["Si", "4c", 0.383, 0.883, 0.0502], ["Si", "8d", 0.0788, 0.2093, 0.5404], ["N", "2b", 0.5, 0, 0.0774], ["N", "4c", 0.3464, 0.8464, 0.7046], ["N", "8d", 0.0754, 0.2312, 0.188], ["N", "8d", 0.0797, 0.8211, 0.6489]], "relaxed_in": "r²SCAN", "starting_structure": "a measured one from the Crystallography Open Database"}, "ground_state": {"method": "r²SCAN", "program": "our DFT code", "energy_above_hull_meV_per_atom": 0, "magnetic_order_without_4f_moments": "none"}, "notes_on_the_results": {"notes": ["The electrons' response keeps r²SCAN's own gap, which is about 3.4 eV on its k-mesh, though a mesh can miss the band edges. The cell is clamped, as above its acoustic resonances, so the part that a piezoelectric strain adds is left out.", "The product n³r is largest for about the same light and field as r.", "The ratio of n³r to the clamped permittivity along the field is largest for about the same light and field as r."]}, "run_times": {"this_property": ["Our DFT code, r²SCAN DFPT Raman tensors and χ⁽²⁾ with their ground state (40 atoms, 16 k-points, 96-point k-mesh for the field's response in a reduced basis): 36 min on 16 vCPUs (Intel Xeon).", "Our DFT code, r²SCAN DFPT Γ-point phonons, permittivity and Born charges with their ground state (40 atoms, 24 k-points, 96-point k-mesh for the field's response in a reduced basis): 23 min on 16 vCPUs (Intel Xeon).", "Together these used 16 vCPU-hours."]}}